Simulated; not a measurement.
{"formula": "Rb2Ag2SeS", "space_group": "Amm2", "property": "relaxed structure and formation energy", "method": {"name": "r²SCAN+rVV10", "program": "dft"}, "notes": ["A learned potential took the relaxation's first steps, and DFT finished it. No distortion of lower symmetry was looked for, except any that an order of spins or orbitals brings, so the crystal may be unstable against one.", "The hull is built from a list of measured and predicted phases of these elements, in the same method. Most of those were relaxed by a learned potential and then loosely by DFT, which in a few left the potential's cell as it was.", "In our tests the cohesive energies of 22 transition metals missed by 0.4 eV per atom on average, and a compound carries its elements' errors in proportion.", "A label such as Rb1 counts that element's sites, in the structure's order.", "The formation energy is relative to bcc Rb, fcc Ag, trigonal Se and orthorhombic S₈.", "Our list of phases has no other structure of this formula, so none was compared.", "r²SCAN+rVV10 puts Cu's and Ag's filled d levels too high, so such a compound's gap is typically 0.6 to 1.1 eV too narrow, and can close."], "structure": {"cell": {"a": 5.421, "b": 4.765, "c": 15.48}, "sites": [["Rb", "2a", 0, 0, 0], ["Rb", "2b", 0.5, 0, 0.3105], ["Ag", "4c", 0.2509, 0, 0.6493], ["Se", "2a", 0, 0, 0.7834], ["S", "2b", 0.5, 0, 0.5229]], "relaxed_in": "r²SCAN+rVV10", "before_relaxation": {"source": "a calculated one from the Open Quantum Materials Database", "space_group": "Amm2", "cell": {"a": 5.571, "b": 5.082, "c": 15.485}, "sites": [["Rb", "2a", 0, 0, 0], ["Rb", "2b", 0.5, 0, 0.3058], ["Ag", "4c", 0.2511, 0, 0.6465], ["Se", "2a", 0, 0, 0.7808], ["S", "2b", 0.5, 0, 0.5207]]}}, "values": {"formation_energy_eV_per_atom": -0.745, "energy_above_hull_meV_per_atom": 45, "cohesive_energy_eV_per_atom": 3.04, "band_gap_eV": 2.01, "gap_is_direct": false, "least_direct_gap_eV": 2.07, "density_g_per_cm3": 4.13, "volume_Å3_per_atom": 33.32, "magnetic_order": "none", "dimensions_of_bonding": 3, "is_polar": true, "nearest_neighbours_Å": {"Ag–S": 2.38, "Ag–Se": 2.48, "Rb–S": 3.29, "Rb–Se": 3.35}, "neighbours": {"Rb1": "1 Se at 3.35 Å, 4 Ag at 3.59 Å and 4 S at 3.63 Å", "Rb2": "1 S at 3.29 Å and 4 Se at 3.63 Å [RbSSe₄ square pyramid]", "Ag": "1 S at 2.38 Å, 1 Se at 2.48 Å and 2 Ag at 2.70 and 2.72 Å", "Se": "2 Ag at 2.48 Å (66° apart) and 5 Rb (1 at 3.35 and 4 at 3.63 Å)", "S": "2 Ag at 2.38 Å (69° apart) and 5 Rb (1 at 3.29 and 4 at 3.63 Å)"}, "lowest_mixture_of_other_formulas": [{"formula": "RbAgS", "space_group": "Cmcm", "share_of_atoms": 0.5, "formation_energy_eV_per_atom": -0.781, "structure_is_by_analogy": true}, {"formula": "RbAgSe", "space_group": "P6_3/mmc", "share_of_atoms": 0.5, "formation_energy_eV_per_atom": -0.8, "structure_is_from": "our own calculations"}], "energy_above_that_mixture_meV_per_atom": 45}, "notes_on_the_results": {"notes": ["No moments survive from a start with parallel spins.", "The band gap is indirect, from the zone-boundary point k = (0, 0, 1) to Γ. The least direct gap lies at Γ. Here k is in the reciprocal axes of the conventional cell."], "on_the_method": {"known_error": "On compounds with a large volume per atom in our tests, it missed measured formation enthalpies by 0.06 eV per atom and volumes by 1.7% on average. Its competing phases and elements may have used any of our builds. Put on one zero, their energies agreed within 0.13 meV per atom in nine of ten, but about one magnetic run in fifty ended in another state."}}, "run_times": {"relaxation_and_ground_state": ["The learned potential PET-MAD, first guess at the structure, which DFT may not use (6 atoms): 10 s on 4 vCPUs (AMD EPYC).", "r²SCAN+rVV10 single point, 2 runs (6 atoms): 13 s (200 k-points) and 14 s (75 k-points, spin-polarised) on 4 vCPUs (Intel Xeon).", "r²SCAN+rVV10 relaxation (6 atoms, 75 k-points, 6 steps): 18 s on 4 vCPUs (Intel Xeon).", "r²SCAN+rVV10 single point with band energies, 2 runs (6 atoms, 75 k-points): 10 s (bands at 18 k-points) and 19 s (bands at 82 k-points) on 4 vCPUs (Intel Xeon).", "Together these used 5.6 vCPU-minutes."]}}